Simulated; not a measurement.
{"material": "Os(0001) on B-ended ZrB₂(0001) (aluminium diboride structure)", "family": "metal films on borides", "design": {"metal": "Os(0001)", "substrate": "ZrB2(0001):B"}, "interface": "Os(0001) on B-ended ZrB₂(0001) (aluminium diboride structure)", "metal_structure": "hcp", "model": "A clean film on a clean face, at 0 K. It is strained to a common cell with at least six of its atoms to a layer, and never to a smaller one or a multiple of that, even where the two lattices match, so it usually meets the face at many different sites. The work of adhesion is the work to part them, or twice the metal's surface energy if that is less. The contact angle follows from it by the Young–Dupré equation.", "method": "r²SCAN+rVV10 with PAW at 450 eV, in the DFT code. The learned potential PET-MAD searched for the face's reconstruction and the film's placing, and DFT relaxed the lowest that it found, with the ceramic's lower half held and the film's outer layers rigid. There is no dipole correction. Each material's crystal and surface energy, and an insulator's band edges, were calculated once beforehand, and aren't among this design's timed runs.", "check_against_measurements": {"summary": "The work of adhesion was compared with published wetting, mostly read at second hand (Samsonov 1973, Passerone 2006 and 2007, and others). Nearly all is of liquid drops, whose works were divided by 0.78, the median ratio of the liquids' measured tensions to the calculated surface energies. On 18 pairs, changes were 1.21 J/m² off, against 1.36 for predicting none. All 18 were calculated to wet fully, though 13 were measured at over 90°, perhaps on oxidised faces. Each value is then twice the metal's surface energy, whatever the substrate. With one disputed pair, Cu on TiB₂, the method is no better than predicting no change. The height is unchecked. Those pairs are all on TiB₂, ZrB₂ and HfB₂, so the other borides are unchecked, as are films of Sb, Bi and compounds.", "properties": {"work of adhesion": {"bar": "missed, with an error in a change of 1.21 J/m² where at most 0.45 was allowed, and 55% of signs right where 80% were needed", "least_change_taken_as_resolved": "1.3 J/m²"}}}, "work_of_adhesion_J_per_m2": 5.49, "work_to_part_J_per_m2": 5.49, "work_to_part_before_sides_relax_J_per_m2": 6.14, "work_to_part_by_PET_MAD_J_per_m2": 4.5, "given_back_as_sides_relax_J_per_m2": {"film": 0.38, "ceramic": 0.27}, "contact_angle_degrees": 59, "metal_surface_energy_J_per_m2": 3.64, "ceramic_surface_energy_mean_of_both_faces_J_per_m2": 4.35, "first_layer_above_highest_ceramic_atom_angstrom": 1.87, "first_layer_to_nearest_ceramic_atom": {"Os–B": {"least_angstrom": 2.11, "mean_angstrom": 2.22, "film_atoms": 9, "film_atoms_near_the_least": 9, "near_means_within_angstrom": 0.35}, "Os–Zr": {"least_angstrom": 3.28, "mean_angstrom": 3.88, "film_atoms": 9, "film_atoms_near_the_least": 1, "near_means_within_angstrom": 0.35}}, "in_the_top_angstrom_of_a_cell_of_the_bare_face": "2 B", "area_angstrom2": 60.7, "film_principal_strains": [0.022, 0.022], "angle_as_laid_between_film_shortest_in_plane_bond_and_face_shortest_repeat_degrees": 19.1, "k_mesh": [4, 4, 1], "structure_relaxed_by_PET_MAD": {"cell_angstrom": [[-7.91, 2.74, 0.0], [-6.328, -5.48, 0.0], [0.0, 0.0, 28.194]], "elements": ["B", "B", "B", "B", "B", "B", "B", "B", "B", "B", "B", "B", "B", "B", "Zr", "Zr", "Zr", "Zr", "Zr", "Zr", "Zr", "B", "B", "B", "B", "B", "B", "B", "B", "B", "B", "B", "B", "B", "B", "Zr", "Zr", "Zr", "Zr", "Zr", "Zr", "Zr", "B", "B", "B", "B", "B", "B", "B", "B", "B", "B", "B", "B", "B", "B", "Zr", "Zr", "Zr", "Zr", "Zr", "Zr", "Zr", "Os", "Os", "Os", "Os", "Os", "Os", "Os", "Os", "Os", "Os", "Os", "Os", "Os", "Os", "Os", "Os", "Os", "Os", "Os", "Os", "Os", "Os", "Os", "Os", "Os", "Os", "Os", "Os", "Os", "Os", "Os", "Os", "Os", "Os", "Os", "Os"], "positions_angstrom": [[-4.769, 0.9, 14.305], [-9.465, -1.843, 14.307], [-7.895, -4.616, 14.324], [-6.326, -1.826, 14.121], [-12.655, -1.794, 14.307], [-3.122, -1.796, 14.317], [-7.952, 0.931, 14.313], [-9.49, -3.682, 14.297], [-7.844, -0.912, 14.356], [-6.354, -3.6, 14.346], [-4.774, -0.967, 14.354], [-11.046, -0.898, 14.296], [-1.579, -0.913, 14.126], [-6.352, 1.838, 14.296], [-11.071, -2.739, 12.56], [-9.48, -0.003, 12.498], [-7.908, -2.747, 12.496], [-6.332, 0.005, 12.494], [-4.736, -2.734, 12.496], [-3.169, -0.003, 12.496], [-7.908, 2.751, 12.497], [-4.745, 0.921, 10.741], [-9.495, -1.829, 10.741], [-7.912, -4.567, 10.739], [-6.326, -1.826, 10.729], [-12.648, -1.828, 10.742], [-3.159, -1.828, 10.739], [-7.908, 0.918, 10.739], [-9.496, -3.651, 10.741], [-7.908, -0.917, 10.74], [-6.323, -3.651, 10.74], [-4.747, -0.912, 10.74], [-11.072, -0.919, 10.742], [-1.58, -0.913, 10.73], [-6.321, 1.83, 10.742], [-11.074, -2.74, 8.962], [-9.492, 0.0, 8.962], [-7.91, -2.74, 8.962], [-6.328, 0.0, 8.962], [-4.746, -2.74, 8.962], [-3.164, 0.0, 8.962], [0.0, 0.0, 8.962], [-4.746, 0.914, 7.189], [-9.492, -1.826, 7.189], [-7.91, -4.566, 7.189], [-6.328, -1.826, 7.189], [-12.655, -1.826, 7.189], [-3.164, -1.826, 7.189], [-7.91, 0.914, 7.189], [-9.493, -3.654, 7.189], [-7.911, -0.914, 7.189], [-6.329, -3.654, 7.189], [-4.747, -0.914, 7.189], [-11.074, -0.914, 7.189], [-1.583, -0.914, 7.189], [-6.329, 1.826, 7.189], [-11.074, -2.74, 5.5], [-9.492, -0.0, 5.5], [-7.91, -2.74, 5.5], [-6.328, -0.0, 5.5], [-4.746, -2.74, 5.5], [-3.164, 0.0, 5.5], [-0.0, 0.0, 5.5], [-14.245, 0.917, 16.262], [-12.143, 2.75, 16.303], [-16.355, -0.957, 16.304], [-11.572, 0.029, 16.3], [-9.501, 1.83, 16.282], [-13.713, -1.821, 16.3], [-16.887, 1.817, 16.301], [-14.816, 3.674, 16.302], [-18.99, 0.0, 15.772], [-14.763, -0.598, 18.398], [-12.679, 1.226, 18.398], [-10.549, 3.052, 18.393], [-12.115, -1.551, 18.375], [-10.039, 0.309, 18.393], [-7.918, 2.125, 18.391], [-17.451, 0.301, 18.376], [-15.301, 2.119, 18.397], [-13.179, 3.997, 18.375], [-14.249, 0.914, 20.539], [-12.139, 2.741, 20.539], [-16.358, -0.912, 20.539], [-11.612, 0.001, 20.539], [-9.503, 1.828, 20.539], [-13.721, -1.826, 20.539], [-16.885, 1.828, 20.539], [-14.776, 3.654, 20.539], [-18.995, 0.001, 20.539], [-14.776, -0.608, 22.694], [-12.667, 1.219, 22.694], [-10.557, 3.045, 22.694], [-12.139, -1.521, 22.694], [-10.03, 0.305, 22.694], [-7.921, 2.132, 22.694], [-17.413, 0.305, 22.694], [-15.303, 2.132, 22.694], [-13.194, 3.959, 22.694]]}, "structure_relaxed_by_DFT": {"cell_angstrom": [[-7.91, 2.74, 0.0], [-6.328, -5.48, 0.0], [0.0, 0.0, 28.194]], "elements": ["B", "B", "B", "B", "B", "B", "B", "B", "B", "B", "B", "B", "B", "B", "Zr", "Zr", "Zr", "Zr", "Zr", "Zr", "Zr", "B", "B", "B", "B", "B", "B", "B", "B", "B", "B", "B", "B", "B", "B", "Zr", "Zr", "Zr", "Zr", "Zr", "Zr", "Zr", "B", "B", "B", "B", "B", "B", "B", "B", "B", "B", "B", "B", "B", "B", "Zr", "Zr", "Zr", "Zr", "Zr", "Zr", "Zr", "Os", "Os", "Os", "Os", "Os", "Os", "Os", "Os", "Os", "Os", "Os", "Os", "Os", "Os", "Os", "Os", "Os", "Os", "Os", "Os", "Os", "Os", "Os", "Os", "Os", "Os", "Os", "Os", "Os", "Os", "Os", "Os", "Os", "Os", "Os", "Os"], "positions_angstrom": [[-4.787, 0.911, 14.268], [-9.473, -1.865, 14.272], [-7.894, -4.619, 14.284], [-6.33, -1.829, 14.082], [-12.638, -1.795, 14.272], [-3.131, -1.79, 14.279], [-7.96, 0.92, 14.276], [-9.512, -3.694, 14.258], [-7.847, -0.912, 14.315], [-6.362, -3.603, 14.312], [-4.775, -0.971, 14.314], [-11.032, -0.911, 14.262], [-1.583, -0.916, 14.084], [-6.354, 1.857, 14.259], [-11.075, -2.741, 12.524], [-9.486, -0.012, 12.489], [-7.916, -2.753, 12.486], [-6.336, 0.008, 12.484], [-4.735, -2.74, 12.486], [-3.176, -0.002, 12.487], [-7.905, 2.748, 12.488], [-4.748, 0.919, 10.728], [-9.497, -1.833, 10.728], [-7.915, -4.571, 10.731], [-6.329, -1.828, 10.717], [-12.65, -1.829, 10.728], [-3.16, -1.831, 10.731], [-7.911, 0.918, 10.731], [-9.498, -3.653, 10.728], [-7.908, -0.92, 10.732], [-6.324, -3.65, 10.732], [-4.752, -0.913, 10.732], [-11.072, -0.92, 10.728], [-1.582, -0.914, 10.719], [-6.324, 1.831, 10.728], [-11.074, -2.74, 8.962], [-9.492, 0.0, 8.962], [-7.91, -2.74, 8.962], [-6.328, 0.0, 8.962], [-4.746, -2.74, 8.962], [-3.164, 0.0, 8.962], [0.0, 0.0, 8.962], [-4.746, 0.914, 7.189], [-9.492, -1.826, 7.189], [-7.91, -4.566, 7.189], [-6.328, -1.826, 7.189], [-12.655, -1.826, 7.189], [-3.164, -1.826, 7.189], [-7.91, 0.914, 7.189], [-9.493, -3.654, 7.189], [-7.911, -0.914, 7.189], [-6.329, -3.654, 7.189], [-4.747, -0.914, 7.189], [-11.074, -0.914, 7.189], [-1.583, -0.914, 7.189], [-6.329, 1.826, 7.189], [-11.074, -2.74, 5.5], [-9.492, 0.0, 5.5], [-7.91, -2.74, 5.5], [-6.328, 0.0, 5.5], [-4.746, -2.74, 5.5], [-3.164, 0.0, 5.5], [-0.0, 0.0, 5.5], [-14.25, 0.914, 16.195], [-12.139, 2.739, 16.241], [-16.338, -0.951, 16.233], [-11.591, 0.045, 16.229], [-9.504, 1.83, 16.232], [-13.726, -1.829, 16.239], [-16.887, 1.83, 16.238], [-14.827, 3.658, 16.234], [-18.994, -0.006, 15.805], [-14.763, -0.598, 18.328], [-12.685, 1.224, 18.328], [-10.544, 3.072, 18.326], [-12.127, -1.546, 18.31], [-10.063, 0.306, 18.324], [-7.907, 2.108, 18.327], [-17.44, 0.308, 18.312], [-15.303, 2.114, 18.327], [-13.181, 3.982, 18.312], [-14.25, 0.914, 20.418], [-12.14, 2.741, 20.418], [-16.359, -0.912, 20.418], [-11.613, 0.001, 20.418], [-9.504, 1.828, 20.418], [-13.722, -1.826, 20.418], [-16.886, 1.828, 20.418], [-14.777, 3.655, 20.418], [-18.996, 0.001, 20.418], [-14.777, -0.608, 22.574], [-12.668, 1.219, 22.574], [-10.558, 3.046, 22.574], [-12.14, -1.521, 22.574], [-10.031, 0.306, 22.574], [-7.922, 2.132, 22.574], [-17.414, 0.306, 22.574], [-15.304, 2.132, 22.574], [-13.195, 3.959, 22.574]]}, "run_times": ["search of a film's placings with PET-MAD (99 atoms): 51 s on 16 vCPUs (AMD EPYC).", "r²SCAN+rVV10 relaxation of a slab, 5 runs (36 to 99 atoms): 41 to 387 s each on 16 vCPUs (AMD EPYC, Intel Xeon)."]}